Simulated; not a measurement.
{"formula": "Pd3Pt4Sb", "space_group": "I4/mmm", "property": "orbital make-up of the electronic states", "method": {"name": "r²SCAN, with Löwdin's projections of the states", "program": "our DFT code", "known_error": "In our tests on 61 crystals, our DFT code and VASP agreed within 0.05 eV on a centre and 1 point on a share nine times in ten, but another choice of orbitals often changes a share by 10 to 60% of itself, and typically moves a centre by 0.1 eV, or by 0.3 for an early metal's d and 0.7 for a metal's p."}, "notes": ["Our DFT code projects the states on free atoms' orbitals, made orthogonal by Löwdin's method, and our own script averages over energy, so counts and shares are approximate.", "A shell's centre is the mean energy of the middle 80% of its filled states, over all its element's atoms, and its marks are the means around their 10% and 90% points. Its count includes its share of the bonds, so a formally empty shell has one too.", "Energies are from the Fermi level, and states are counted down to −12 eV, or −17 for Sb 5s and Sb 5p. A shell may have gaps between its marks, so its centre is a mean and needn't be a level. Weight in a distant band can pull a mark far out, and the centre too.", "Densities of states are of both spins, and are converged to about 5%, except beside narrow peaks and in dips. Those at the Fermi level are averaged over about 0.1 eV, so beside a steep edge they take in its tail.", "The rest of the states lies in shells that aren't named, such as most elements' outer s, or in no orbital, as between the atoms. Most metals' empty p shells aren't projected on, so their neighbours' counts and shares take in part of that weight.", "These states are calculated without spin–orbit coupling, which would split Pt 5d and Sb 5p."], "structure": {"cell": {"a": 4.015, "c": 15.587}, "sites": [["Pd", "2a", 0, 0, 0], ["Pd", "4e", 0, 0, 0.2486], ["Pt", "8g", 0, 0.5, 0.1256], ["Sb", "2b", 0, 0, 0.5]], "relaxed_in": "r²SCAN", "starting_structure": "a calculated one from the Alexandria database"}, "values": {"filled_shells": {"Pd 4d": {"electrons_per_atom": 9.3, "centre_eV": -2.72, "lower_mark_eV": -5.2, "upper_mark_eV": -0.6}, "Pt 5d": {"electrons_per_atom": 9.0, "centre_eV": -3.15, "lower_mark_eV": -5.5, "upper_mark_eV": -0.7}, "Sb 5s": {"electrons_per_atom": 1.6, "centre_eV": -10.39, "lower_mark_eV": -12.2, "upper_mark_eV": -2.0}, "Sb 5p": {"electrons_per_atom": 3.0, "centre_eV": -5.62, "lower_mark_eV": -7.5, "upper_mark_eV": -1.9}}, "states_at_the_fermi_level_per_eV_per_atom": 1.07, "mean_states_per_eV_per_atom_in_ranges_from_the_fermi_level": {"−1.5 to 0 eV": 1.29, "−0.3 to 0 eV": 1.33, "0 to 0.3 eV": 0.53, "0 to 1.5 eV": 0.45}, "shares_at_the_fermi_level_percent": {"Pt 5d": 49, "Pd 4d": 44, "Sb 5s": 2, "Sb 5p": 2, "the rest": 4}, "states_at_the_fermi_level_per_eV_per_atom_of_its_element": {"Pd 4d": 1.25, "Pt 5d": 1.04, "Sb 5s": 0.17, "Sb 5p": 0.15}}, "ground_state": {"method": "r²SCAN", "program": "our DFT code", "energy_above_hull_meV_per_atom": 54, "magnetic_order": "none"}, "notes_on_the_results": {"notes": ["Within 1.5 eV of the Fermi level the density of states, per eV and atom and averaged over about 0.1 eV, is highest (1.51) at −0.45 eV. Within 1.5 eV of the Fermi level it is lowest (0.27) at the upper end of that range."]}, "run_times": {"this_property": ["Our DFT code, r²SCAN single point with density of states (8 atoms, 9×9×9 k-mesh, 17×17×17 k-mesh for the density of states): 26 s on 16 vCPUs (AMD EPYC)."]}}